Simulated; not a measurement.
{"formula": "Sc5Se8", "space_group": "C2/m", "property": "surface energy and work function", "of": {"face": "(0 0 1)", "terminations": ["2 Se, with 3 Sc at 1.12 Å beneath it as cut", "Se, with Se at 0.10 Å and 2 Sc at 1.18 Å beneath it as cut"]}, "method": {"name": "r²SCAN+rVV10 on a slab", "program": "dft", "known_error": "In our r²SCAN tests, work functions were 0.2 eV too low on average and up to 0.7 (37 faces of 16 crystals), and five elements' mean surface energies within 21% of measurement; compounds' are untested."}, "notes": ["The surface stress is rough: in our test on one face of a metal, it went from 0.8 to 1.9 N/m with the mesh and the thickness.", "The cut breaks 10.4 Sc–Se (2.60 to 2.76 Å) bonds per nm², for the two new faces together.", "The slab's two sides differ, so its energy and stress are their means, and any pair of numbers is in the order of the terminations.", "The slab is bare and stoichiometric. A learned potential (PET-OMat) chose its cut and starting positions, from which r²SCAN+rVV10 relaxed it, with its middle held. A reconstruction may have been missed, and no other thickness was tried."], "caution": "Some of these results are doubtful; see the notes after them.", "structure": {"cell": {"a": 12.549, "b": 7.672, "c": 9.024, "beta": 132.95}, "sites": [["Sc", "2a", 0, 0, 0], ["Sc", "4h", 0, 0.2607, 0.5], ["Sc", "4i", 0.2708, 0, 0.0075], ["Se", "4i", 0.0261, 0, 0.3217], ["Se", "4i", 0.4544, 0, 0.6628], ["Se", "8j", 0.2102, 0.2401, 0.1696]], "relaxed_in": "r²SCAN+rVV10", "starting_structure": "a calculated one from the Alexandria database", "slab": {"atoms": 26, "thickness_A": 13.2, "surface_cell": {"a": 7.35, "b": 7.35, "gamma": 117.1}}}, "values": {"mean_surface_energy_J_per_m2": 0.6, "work_function_eV": null, "mean_tensile_surface_stress_averaged_over_directions_N_per_m": -0.1, "outer_atoms_move_out_from_slab_middle_A": [{"Se": 0.01}, {"Se": 0.2}]}, "ground_state": {"method": "r²SCAN+rVV10", "program": "dft", "energy_above_hull_meV_per_atom": 78, "magnetic_order": "none"}, "notes_on_the_results": {"notes": ["The crystal has next to no gap, but the slab has one of 1.18 eV, and its Fermi level is taken at the middle of that. So its levels are unreliable, and aren't given as values.", "Relaxing forms new Se–Se bonds of 2.41 Å.", "It moves Se atoms by up to 2.2 Å, so the values are of a face that has rearranged, and may no longer end as it was cut."]}, "run_times": {"this_property": ["The learned potential PET-OMat, first guess at the structure, which DFT may not use (13 atoms): 12 s on 4 vCPUs (AMD EPYC).", "The learned potential PET-OMat, screening and relaxations of candidate slabs, 3 runs (at most 112 atoms): from 58 s (1 face) to 3.5 min (13 faces) on 16 vCPUs, summing to 5.5 min.", "r²SCAN+rVV10 relaxation in a fixed cell, 3 runs (cell with vacuum): from 36 s (26 atoms, 25 k-points, 6 steps) to 57 s (52 atoms, 15 k-points, 5 steps) on 16 vCPUs (AMD EPYC), summing to 2.5 min.", "r²SCAN+rVV10 single point, 4 runs: from 4 s (26 atoms, 64 k-points, cell with vacuum) to 6 s (26 atoms, 440 k-points) on one H100 GPU, summing to 20 s.", "r²SCAN+rVV10 single point (13 atoms, 640 k-points): 3.1 min on 4 vCPUs (AMD EPYC 7R43).", "r²SCAN+rVV10 single point (52 atoms, 40 k-points, cell with vacuum): 71 s on 16 vCPUs (AMD EPYC).", "r²SCAN+rVV10 single point with band energies (26 atoms, 64 k-points, bands at 13 k-points, cell with vacuum): 66 s on 16 vCPUs (Intel Xeon).", "Together these used 3.0 vCPU-hours and 20 s of an H100.", "These runs were for 3 cuts of its faces together."]}}